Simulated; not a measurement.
{"formula": "TcBr2", "space_group": "C2/m", "property": "refractive index and optical absorption", "method": {"name": "r²SCAN+rVV10 by independent particles, moved to HSE06's gap, without excitons, local fields, phonons or spin–orbit coupling", "program": "dft", "known_error": "In our tests on 54 crystals with direct gaps over 1.2 eV, it missed the refractive index measured below the gap by 3% on average, while Abbe numbers were about a quarter too high, and absorption near the edge was often only half the measured."}, "notes": ["The onsets share the error of HSE06's gap. We have no test on such crystals, and in our tests on other compounds of early transition metals HSE06 was usually wider than the measured gap, mostly an edge of absorption, by 0.4 to 1.0 eV.", "Coordinates of k are in the reciprocal axes of the conventional cell."], "caution": "Some of these results are doubtful; see the notes after them.", "values": {"refractive_index_at_long_wavelengths": 2.35, "electronic_permittivity": 5.53, "refractive_index_at_589_nm": 2.51, "refractive_index_at_589_nm_by_polarisation": {"nearly perpendicular to the bc plane": 2.31, "at 9° from c": 2.58, "along b": 2.64}, "birefringence_at_long_wavelengths": 0.251, "birefringence_at_589_nm": 0.329, "abbe_number": null, "onset_of_direct_absorption_at_1_per_μm_eV": 2.69, "onset_above_band_gap_eV": 0.61, "onset_of_direct_absorption_at_10_per_μm_eV": 2.97, "direct_absorption_at_589_nm_per_μm": 0.02, "efficiency_of_an_ideal_solar_cell_0.5_μm_thick_by_direct_absorption_percent": 10.9}, "structure": {"cell": {"a": 13.127, "b": 3.603, "c": 7.276, "beta": 110.21}, "sites": [["Tc", "4i", 0.014, 0, 0.152], ["Br", "4i", 0.3448, 0, 0.7115], ["Br", "4i", 0.3897, 0, 0.2018]], "relaxed_in": "r²SCAN+rVV10", "starting_structure": "a calculated one from the Alexandria database"}, "ground_state": {"method": "r²SCAN+rVV10", "program": "dft", "energy_above_hull_meV_per_atom": 24, "magnetic_order": "none"}, "notes_on_the_results": {"notes": ["Every transition is moved up by 1.16 eV, which makes the least direct gap 2.10 eV, as in HSE06. The band gap in HSE06 is 2.08 eV, and without phonons nothing is absorbed between the two.", "The transition across r²SCAN+rVV10's least direct gap, at a point near k = (0, 0.51, 0.5), is forbidden or nearly so: its Kane energy 2|p|²/m is under 0.01 eV. No transition at that point up to 3.0 eV higher has a mean Kane energy of 1 eV.", "Direct absorption that is under 1 per μm, but can still matter in a thick piece, begins at the least direct gap of 2.10 eV.", "Some polarisation reaches 1 per μm at 2.42 eV, and each has done so by 2.80 eV. But they don't all reach it at once until 3.02 eV.", "Up to 9 eV, the mean ε₂, smoothed by 0.1 eV, has 5 peaks, of which the lowest in energy and the most prominent are 2.6 at 3.1 eV, 2.7 at 3.4 eV, 9.6 at 6.0 eV and 4.6 at 8.7 eV.", "Light of 589 nm lies above the direct gap, so the index there is the real part of a complex one, which we haven't tested and which can change fast with the wavelength. The mean index rises by 0.1650 from 656 to 486 nm, for an Abbe number of 9.2, which doesn't count, since the crystal absorbs at or near those wavelengths.", "Sunlight (AM1.5G) offers 13.0 mA/cm² above the band gap of 2.08 eV, of which a film 500 nm thick on a mirror, with no reflection at its front, absorbs 6.7. With only the radiative loss of a perfect absorber with that gap, a film's efficiency would be 10.9%. That is as uncertain as the absorption near the edge.", "The shift exceeds the gap that it corrects, so the strength of the absorption near the edge is uncertain. Local fields would lower the index and the absorption most for light polarised perpendicular to its chains.", "The remaining notes are on the crystal's structure and ground state.", "At its size, the gap in r²SCAN+rVV10 is typically 20 to 40% too narrow, by our tests, and can be under half the real one."]}, "run_times": {"this_property": ["HSE06 single point with band energies (6 atoms, 108 k-points, bands at 6 k-points): 34 s on 16 vCPUs (Intel Xeon).", "r²SCAN+rVV10 single point with independent-particle optics (6 atoms, 200 k-points, 100-point k-mesh for the optics, 69 bands, k·p interpolation between the k-points): 43 s on 4 vCPUs (AMD EPYC).", "r²SCAN+rVV10 single point with independent-particle optics (6 atoms, 200 k-points, 1 k-point for the optics, 20 empty bands): 23 s on 4 vCPUs (AMD EPYC).", "Together these used 13 vCPU-minutes."]}}